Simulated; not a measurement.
{"formula": "Bi3O3S", "space_group": "R-3", "property": "Seebeck coefficient against doping and temperature", "of": {"carriers": "holes"}, "method": {"name": "Boltzmann equation at a constant relaxation time, on r²SCAN's bands with spin–orbit coupling", "program": "The DFT code and BoltzTraP2 26.3.1", "known_error": "In our tests on six undoped semimetals at 300 K, it had the wrong sign in four, and missed the measured coefficients by 9 to 177 μV/K. In later tests with the DFT code on ScAs and WSi₂, whose bands overlap by over 1 eV, it had the right signs, and missed their small coefficients by up to 7 μV/K. Our only test on a doped crystal whose bands overlap by over 0.1 eV in r²SCAN was Cu₃SbSe₄, which is really a semiconductor, and there it missed measured coefficients by up to 340 μV/K."}, "notes": ["BoltzTraP2 interpolated the bands from 629 k-points that symmetry leaves distinct, and misses further points near the edges by about 1 meV.", "Each mass is that of one parabolic band with as many holes and the same conductivity or Seebeck coefficient. Those are of the holes alone, and count the undoped crystal's own among them.", "The values without an axis are for grains of all orientations side by side.", "While one sign of carrier conducts, the coefficient depends on how the relaxation time changes with energy, and not on its length. The second set of values has scattering in proportion to the density of states, which in doped crystals missed measurements by more, nearly always falling short, and sometimes had the wrong sign. Among undoped semimetals it had the measured sign in CoSi, NbP, NbAs, TaAs and ScAs, but on r²SCAN's bands not in Fe₂VAl.", "Doping only moves the Fermi level in the static crystal's bands, which is crude at 10²¹ per cm³. Phonon drag and polarons are left out, and whether the crystal can be so doped or so heated isn't calculated."], "caution": "Some of these results are doubtful; see the notes after them.", "values": {"net_doping_per_cm3": [1e+18, 1e+19, 1e+20, 1e+21], "seebeck_coefficient_microvolt_per_K": {"300 K": [5, 5, 7, 14], "600 K": [4, 4, 5, 14], "900 K": [6, 6, 7, 9]}, "seebeck_coefficient_with_scattering_by_density_of_states_microvolt_per_K": {"300 K": [-21, -21, -20, 15], "600 K": [-5, -5, -4, 11], "900 K": [5, 5, 6, 12]}, "seebeck_coefficient_by_axis_microvolt_per_K": {"a": {"300 K": [-12, -12, -11, -2], "600 K": [-19, -19, -18, -10], "900 K": [-19, -19, -19, -17]}, "c": {"300 K": [58, 58, 59, 44], "600 K": [72, 72, 72, 60], "900 K": [76, 76, 76, 62]}}, "conductivity_over_relaxation_time_1e18_per_ohm_m_s": {"300 K": [48, 48, 49, 55], "600 K": [53, 53, 53, 56], "900 K": [55, 55, 55, 56]}, "conductivity_over_relaxation_time_by_axis_1e18_per_ohm_m_s": {"a": {"300 K": [55, 55, 54, 53], "600 K": [59, 59, 58, 55], "900 K": [60, 60, 60, 56]}, "c": {"300 K": [35, 35, 37, 59], "600 K": [40, 40, 42, 57], "900 K": [43, 44, 45, 56]}}, "undoped_seebeck_coefficient_microvolt_per_K": {"300 K": 5, "600 K": 4, "900 K": 6}, "undoped_seebeck_coefficient_with_scattering_by_density_of_states_microvolt_per_K": {"300 K": -21, "600 K": -5, "900 K": 5}, "undoped_seebeck_coefficient_by_axis_microvolt_per_K": {"a": {"300 K": -12, "600 K": -19, "900 K": -19}, "c": {"300 K": 58, "600 K": 72, "900 K": 76}}, "undoped_conductivity_over_relaxation_time_1e18_per_ohm_m_s": {"300 K": 48, "600 K": 53, "900 K": 55}, "undoped_conductivity_over_relaxation_time_by_axis_1e18_per_ohm_m_s": {"a": {"300 K": 55, "600 K": 59, "900 K": 60}, "c": {"300 K": 35, "600 K": 40, "900 K": 43}}, "undoped_carriers_of_each_sign_per_cm3": {"300 K": 5.3e+20, "600 K": 7.1e+20, "900 K": 9.2e+20}, "fermi_level_below_the_valence_band_top_eV": {"300 K": [0.42, 0.42, 0.42, 0.48], "600 K": [0.41, 0.41, 0.42, 0.48], "900 K": [0.41, 0.41, 0.42, 0.48]}, "conductivity_mass_in_electron_masses": {"300 K": [0.67, 0.67, 0.67, 0.77], "600 K": [0.77, 0.77, 0.78, 0.9], "900 K": [0.92, 0.92, 0.94, 1.1]}, "seebeck_mass_in_electron_masses": {"300 K": [1.9, 1.9, 2.0, 1.9], "600 K": [1.5, 1.5, 1.5, 1.5], "900 K": [1.2, 1.2, 1.2, 1.2]}, "highest_power_factor_over_relaxation_time_1e10_W_per_m_K2_s": {"300 K": 1.2, "600 K": 1.1, "900 K": 0.48}, "doping_at_that_power_factor_per_cm3": {"300 K": 8e+20, "600 K": 1e+21, "900 K": 1e+21}, "seebeck_coefficient_at_that_power_factor_microvolt_per_K": {"300 K": 15, "600 K": 14, "900 K": 9}, "overlap_of_these_bands_eV": 0.53}, "structure": {"cell": {"a": 6.926, "c": 20.397}, "sites": [["Bi", "18f", -0.0012, 0.3596, 0.0745], ["O", "18f", 0.0236, 0.7447, 0.7014], ["S", "6c", 0, 0, 0.1683]], "relaxed_in": "r²SCAN", "starting_structure": "a calculated one from the Alexandria database"}, "ground_state": {"method": "r²SCAN", "program": "dft", "energy_above_hull_meV_per_atom": 124, "magnetic_order": "none"}, "notes_on_the_results": {"notes": ["The undoped crystal's own electrons and holes change the coefficient by 10 μV/K or more up to 10²¹ per cm³ at 300 K, up to 10²¹ at 600 K and up to 10²¹ at 900 K, and the second set's often at heavier doping and lower temperature too. Those values hang on the overlap, and on giving electrons and holes the same relaxation time. r²SCAN can close a real gap. HSE06 gives these bands no gap.", "The bands have an overlap of 0.53 eV, against an overlap of 0.66 eV without spin–orbit coupling. A narrow gap or an overlap can change much with the method, and these results with it.", "Within 0.3 eV of their top, the valence bands have maxima at the zone-boundary point k = (0, 0, 1.5) (one valley). Here k is in the reciprocal axes of the conventional cell. Valleys with a barrier of under 15 meV between them count as one.", "If the real crystal has a gap, even HSE06 may leave it too narrow or closed, since the structure was relaxed without one, which can move the bonds that set it.", "The undoped values hang on the overlap, and the coefficient above all on the assumption that electrons and holes have the same relaxation time. At 300 and 600 K the two sets disagree even in its sign, so the bands alone don't settle it.", "The highest power factor is sought among the dopings of 10¹⁷ to 10²¹ per cm³ that give the coefficient the carriers' own sign, and leave the Fermi level within 0.5 eV of the overlap. At 600 and 900 K it is still rising at one of those limits. At 300, 600 and 900 K its coefficient is under 100 μV/K in size, so the carriers' own conduction of heat would leave a poor thermoelectric."]}, "run_times": {"this_property": ["r²SCAN+SOC single point with band energies, 6 runs (14 atoms, 200 k-points): from 34 s (bands at 35 k-points) to 1.8 min (bands at 136 k-points) on 16 vCPUs, summing to 7.9 min.", "BoltzTraP2, band interpolation and Boltzmann transport (14 atoms, 7 bands, 629 irreducible k-points): 25 s on 4 vCPUs (AMD EPYC).", "BoltzTraP2, band interpolation and search for valleys (14 atoms, 7 bands, 629 irreducible k-points): 19 s on 4 vCPUs (AMD EPYC).", "Together these used 2.2 vCPU-hours."]}}